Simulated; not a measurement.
{"formula": "Zr4IrPt", "space_group": "P4/mcc", "property": "orbital make-up of the electronic states", "method": {"name": "r²SCAN, with Löwdin's projections of the states", "program": "our DFT code", "known_error": "In our tests on 61 crystals, our DFT code and VASP agreed within 0.05 eV on a centre and 1 point on a share nine times in ten, but another choice of orbitals often changes a share by 10 to 60% of itself, and typically moves a centre by 0.1 eV, or by 0.3 for an early metal's d and 0.7 for a metal's p."}, "notes": ["Our DFT code projects the states on free atoms' orbitals, made orthogonal by Löwdin's method, and our own script averages over energy, so counts and shares are approximate.", "A shell's centre is the mean energy of the middle 80% of its filled states, over all its element's atoms, and its marks are the means around their 10% and 90% points. Its count includes its share of the bonds, so a formally empty shell has one too.", "Energies are from the Fermi level, and states are counted down to −12 eV, or −17 for Zr 4d. A shell may have gaps between its marks, so its centre is a mean and needn't be a level. Weight in a distant band can pull a mark far out, and the centre too.", "Densities of states are of both spins, and are converged to about 5%, except beside narrow peaks and in dips. Those at the Fermi level are averaged over about 0.1 eV, so beside a steep edge they take in its tail.", "The rest of the states lies in shells that aren't named, such as most elements' outer s, or in no orbital, as between the atoms. Most metals' empty p shells aren't projected on, so their neighbours' counts and shares take in part of that weight.", "These states are calculated without spin–orbit coupling, which would split Ir 5d and Pt 5d."], "values": {"filled_shells": {"Zr 4d": {"electrons_per_atom": 3.0, "centre_eV": -1.77, "lower_mark_eV": -4.6, "upper_mark_eV": -0.2}, "Ir 5d": {"electrons_per_atom": 7.9, "centre_eV": -3.38, "lower_mark_eV": -4.6, "upper_mark_eV": -1.6}, "Pt 5d": {"electrons_per_atom": 8.9, "centre_eV": -4.17, "lower_mark_eV": -5.3, "upper_mark_eV": -2.5}}, "states_at_the_fermi_level_per_eV_per_atom": 1.05, "mean_states_per_eV_per_atom_in_ranges_from_the_fermi_level": {"−1.5 to 0 eV": 0.95, "−0.3 to 0 eV": 1.25, "0 to 0.3 eV": 0.87, "0 to 1.5 eV": 0.89}, "shares_at_the_fermi_level_percent": {"Zr 4d": 76, "Ir 5d": 5, "Pt 5d": 3, "the rest": 15}, "states_at_the_fermi_level_per_eV_per_atom_of_its_element": {"Zr 4d": 1.2, "Ir 5d": 0.34, "Pt 5d": 0.17}}, "structure": {"cell": {"a": 6.582, "c": 5.609}, "sites": [["Zr", "8m", 0.1599, 0.3311, 0], ["Ir", "2a", 0, 0, 0.25], ["Pt", "2c", 0.5, 0.5, 0.25]], "relaxed_in": "r²SCAN", "starting_structure": "a calculated one from the Alexandria database"}, "ground_state": {"method": "r²SCAN", "program": "our DFT code", "energy_above_hull_meV_per_atom": 20, "magnetic_order": "none"}, "notes_on_the_results": {"notes": ["Within 1.5 eV of the Fermi level the density of states, per eV and atom and averaged over about 0.1 eV, is highest (1.56) at −0.30 eV. It stays above half of that from −0.88 to +0.18 eV. Within 1.5 eV of the Fermi level it is lowest (0.44) at −1.30 eV."]}, "run_times": {"this_property": ["Our DFT code, r²SCAN single point with density of states (12 atoms, 252 k-points, 1,200-point k-mesh for the density of states): 26 s on 16 vCPUs (AMD EPYC)."]}}